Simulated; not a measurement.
{"material": "GeI₂ on PdS₂", "family": "stacked monolayers of unlike semiconductors", "design": {"first": "PdS2", "second": "GeI2"}, "what": "The band offsets of one monolayer on another. The barrier for an electron is the second sheet's conduction edge less the first's, and for a hole the first's valence edge less the second's. Where a sheet's two faces are of different elements, the one named last faces the other sheet. A polar sheet's free structure may be given either way up. No sheet's stability was tested. Structures are Cartesian, in Å.", "method": "The programs are VASP 6.6.1 (our patched build r9) and our DFT code, both without spin polarisation. Each free sheet is relaxed in r²SCAN+rVV10 in VASP, within its structure type, after a rough relaxation in PBEsol. Its band edges against the vacuum are from HSE06 in VASP, plus a shift by spin–orbit coupling. Its r²SCAN edges, which are given for comparison, are also VASP's, without the coupling. For PdS₂, the spin–orbit shift is from r²SCAN in VASP. For GeI₂, the spin–orbit shift is from r²SCAN in VASP. A slightly strained common cell gives the spacing, the binding and the dipole that joining makes, which is added to the offsets. The stack is relaxed in r²SCAN+rVV10 in VASP, with no dipole correction, and then in our DFT code, with a dipole correction, to forces of 0.03 eV/Å. Its binding and dipole are from single points in r²SCAN+rVV10 in our DFT code, with a dipole correction and without spin–orbit coupling. The common cell stands for a twisted or incommensurate stack, on which the spacing and binding depend. The sheets' mixing of states and screening of each other are left out, as are excitons, and an alloy is one ordered cell. The check against measurements used only VASP, with spin–orbit shifts from r²SCAN, so the steps in our DFT code are untested against measurement.", "check_against_measurements": {"summary": "No barrier for electrons was scored against a measurement in this family. Five between dichalcogenides of Mo, W or Pt were missed by 0.07 eV on average (Baranowski 2017, Li 2021, Catanzaro 2023, Zhao 2024, Zhang 2025). The one that was found for another sheet, from MoS₂ into BN, is converted from two measurements for holes that disagree (Xing 2020, Huberich 2026), and the calculation is 1.3 eV under their mean. The barrier for holes failed its check, mostly through doubtful measurements that it missed by up to 2.8 eV, as from WSe₂ into SnS₂ (Zribi 2019). It was 0.4 to 0.5 eV too small into BN from three dichalcogenides (Ulstrup 2019, Sushko 2020, Magorrian 2022), and 0.4 too large from MoSe₂ into PbI₂ (Xiao 2020). From WS₂ into GaS it is 0.97 eV, against 0.58 for stoichiometric GaS and 0.92 for a sulphur-poor film (Lu 2021). The least change below is a guess from those misses. No binding energy was checked.", "properties": {"barrier for electrons": {"bar": "unchecked", "least_change_taken_as_resolved": "0.6 eV"}}, "failed": {"barrier for holes": "an error in a change of 1.12 eV, against a bar of 0.35 and 1.07 for predicting no change, mostly through three doubtful measurements among nine"}}, "caution": "Some of these results are doubtful; see the notes after them.", "first": {"name": "PdS2", "formula": "PdS2", "structure_type": "pentagons, like PdSe₂", "edges_against_the_facing_vacuum_eV": {"r2SCAN": {"valence": -5.717, "conduction": -4.298}, "HSE06": {"valence": -6.219, "conduction": -3.982}, "HSE06_with_spin_orbit_shift": {"valence": -6.212, "conduction": -3.998}}, "edges_in_this_cell's_zone": ["0.41 Å⁻¹ from Γ", "0.81 Å⁻¹ from Γ"], "gap_eV": 2.214, "least_direct_gap_eV": 2.674, "vacuum_rise_from_far_to_facing_side_eV": -0.0, "before_relaxing": {"symbols": ["Pd", "Pd", "S", "S", "S", "S"], "cell": [[5.4168, 0.0, 0.0], [0.0, 5.5388, 0.0], [0.0, 0.0, 15.3176]], "positions": [[0.0, 0.0, 7.6588], [2.7084, 2.7694, 7.6588], [2.112552, -0.636962, 7.0], [-2.112552, 0.636962, 8.3176], [0.595848, 2.132438, 7.0], [-0.595848, -2.132438, 8.3176]]}, "relaxed": {"symbols": ["Pd", "Pd", "S", "S", "S", "S"], "cell": [[5.40475, 0.0, 0.0], [0.0, 5.522563, 0.0], [0.0, 0.0, 15.2937]], "positions": [[0.0, 0.0, 7.64685], [2.702375, 2.761282, 7.64685], [2.150235, 4.914822, 7.0], [3.254515, 0.607741, 8.2937], [0.55214, 2.15354, 7.0], [4.85261, 3.369023, 8.2937]]}}, "second": {"name": "GeI2", "formula": "GeI2", "structure_type": "octahedra, like CdI₂", "edges_against_the_facing_vacuum_eV": {"r2SCAN": {"valence": -6.037, "conduction": -3.591}, "HSE06": {"valence": -6.323, "conduction": -3.517}, "HSE06_with_spin_orbit_shift": {"valence": -6.225, "conduction": -3.56}}, "edges_in_this_cell's_zone": ["0.31 Å⁻¹ from Γ", "Γ"], "gap_eV": 2.665, "least_direct_gap_eV": 3.06, "vacuum_rise_from_far_to_facing_side_eV": -0.0, "before_relaxing": {"symbols": ["I", "Ge", "I"], "cell": [[3.7037, 0.0, 0.0], [-1.85185, 3.207498, 0.0], [0.0, 0.0, 16.922763]], "positions": [[-0.0, 2.138332, 7.0], [0.0, 0.0, 8.461381], [1.85185, 1.069166, 9.922763]]}, "relaxed": {"symbols": ["I", "Ge", "I"], "cell": [[4.22701, 0.0, 0.0], [-2.113505, 3.660698, 0.0], [0.0, 0.0, 17.496438]], "positions": [[-0.0, 2.440465, 7.0], [-0.0, 0.0, 8.748219], [2.113505, 1.220233, 10.496438]]}}, "alignment": "type I, with both carriers lowest in PdS₂", "barriers_from_first_into_second_eV": {"electron": 0.348, "hole": 0.102}, "stack": {"principal_strains": [[-0.0028, -0.0111], [0.0115, 0.0029]], "spacing_A": 3.326, "rigid_binding_meV_per_A2": 13.07, "rise_of_second_sheet_by_the_dipole_eV": -0.089, "before_relaxing": {"symbols": ["Pd", "Pd", "S", "S", "S", "S", "Pd", "Pd", "S", "S", "S", "S", "Pd", "Pd", "S", "S", "S", "S", "Pd", "Pd", "S", "S", "S", "S", "Pd", "Pd", "S", "S", "S", "S", "Pd", "Pd", "S", "S", "S", "S", "Pd", "Pd", "S", "S", "S", "S", "Pd", "Pd", "S", "S", "S", "S", "I", "Ge", "I", "I", "Ge", "I", "I", "Ge", "I", "I", "Ge", "I", "I", "Ge", "I", "I", "Ge", "I", "I", "Ge", "I", "I", "Ge", "I", "I", "Ge", "I", "I", "Ge", "I", "I", "Ge", "I", "I", "Ge", "I", "I", "Ge", "I", "I", "Ge", "I", "I", "Ge", "I"], "cell": [[15.347949, 0.0, 0.0], [0.458801, 15.34109, 0.0], [0.0, 0.0, 22.327138]], "positions": [[0.229401, 7.670545, 7.64685], [4.066388, 7.670545, 7.64685], [5.227098, 9.557926, 7.0], [2.905678, 5.783164, 8.2937], [2.150636, 8.774316, 7.0], [5.98214, 6.566774, 8.2937], [4.181088, 11.505817, 7.64685], [8.018076, 11.505818, 7.64685], [9.178786, 13.393199, 7.0], [6.857365, 9.618436, 8.2937], [6.102323, 12.609589, 7.0], [9.933828, 10.402046, 8.2937], [0.0, 0.0, 7.64685], [3.836988, 0.0, 7.64685], [4.997698, 1.887381, 7.0], [3.135078, 13.453709, 8.2937], [1.921235, 1.103771, 7.0], [6.211541, 14.237319, 8.2937], [3.951688, 3.835272, 7.64685], [7.788675, 3.835273, 7.64685], [8.949385, 5.722654, 7.0], [6.627964, 1.947891, 8.2937], [5.872922, 4.939044, 7.0], [9.704427, 2.731501, 8.2937], [7.903375, 7.670545, 7.64685], [11.740363, 7.670545, 7.64685], [12.901073, 9.557926, 7.0], [10.579652, 5.783164, 8.2937], [9.82461, 8.774316, 7.0], [13.656115, 6.566774, 8.2937], [11.855063, 11.505817, 7.64685], [0.344101, 11.505818, 7.64685], [1.504811, 13.393199, 7.0], [14.53134, 9.618436, 8.2937], [13.776298, 12.609589, 7.0], [2.259853, 10.402046, 8.2937], [7.673974, -0.0, 7.64685], [11.510962, 0.0, 7.64685], [12.671672, 1.887381, 7.0], [10.809053, 13.453709, 8.2937], [9.595209, 1.103771, 7.0], [13.885515, 14.237319, 8.2937], [11.625662, 3.835272, 7.64685], [0.114701, 3.835273, 7.64685], [1.275411, 5.722654, 7.0], [14.301939, 1.947891, 8.2937], [13.546897, 4.939044, 7.0], [2.030453, 2.731501, 8.2937], [13.214901, 9.715567, 15.327138], [14.971207, 11.420133, 13.578919], [12.604139, 12.101959, 11.8307], [12.069358, 5.62461, 15.327138], [13.825663, 7.329175, 13.578919], [11.458595, 8.011001, 11.8307], [10.923814, 1.533653, 15.327138], [12.680119, 3.238218, 13.578919], [10.313052, 3.920044, 11.8307], [10.237072, 12.783785, 15.327138], [11.993377, 14.488351, 13.578919], [9.626309, 15.170176, 11.8307], [9.091528, 8.692828, 15.327138], [10.847834, 10.397393, 13.578919], [8.480766, 11.079219, 11.8307], [7.945985, 4.601871, 15.327138], [9.70229, 6.306436, 13.578919], [7.335222, 6.988262, 11.8307], [6.800441, 0.510913, 15.327138], [8.556746, 2.215479, 13.578919], [6.189678, 2.897305, 11.8307], [6.113699, 11.761046, 15.327138], [7.870004, 13.465611, 13.578919], [5.502936, 14.147437, 11.8307], [4.968155, 7.670089, 15.327138], [6.72446, 9.374654, 13.578919], [4.357393, 10.05648, 11.8307], [3.822611, 3.579131, 15.327138], [5.578917, 5.283697, 13.578919], [3.211849, 5.965523, 11.8307], [3.135869, 14.829264, 15.327138], [4.433373, 1.192739, 13.578919], [2.066305, 1.874565, 11.8307], [1.990326, 10.738307, 15.327138], [3.746631, 12.442872, 13.578919], [1.379563, 13.124698, 11.8307], [0.844782, 6.647349, 15.327138], [2.601087, 8.351915, 13.578919], [15.581968, 9.033741, 11.8307], [15.047187, 2.556392, 15.327138], [1.455544, 4.260957, 13.578919], [14.436425, 4.942783, 11.8307], [14.360445, 13.806525, 15.327138], [0.31, 0.17, 13.578919], [13.290881, 0.851826, 11.8307]]}, "relaxed": {"symbols": ["Pd", "Pd", "S", "S", "S", "S", "Pd", "Pd", "S", "S", "S", "S", "Pd", "Pd", "S", "S", "S", "S", "Pd", "Pd", "S", "S", "S", "S", "Pd", "Pd", "S", "S", "S", "S", "Pd", "Pd", "S", "S", "S", "S", "Pd", "Pd", "S", "S", "S", "S", "Pd", "Pd", "S", "S", "S", "S", "I", "Ge", "I", "I", "Ge", "I", "I", "Ge", "I", "I", "Ge", "I", "I", "Ge", "I", "I", "Ge", "I", "I", "Ge", "I", "I", "Ge", "I", "I", "Ge", "I", "I", "Ge", "I", "I", "Ge", "I", "I", "Ge", "I", "I", "Ge", "I", "I", "Ge", "I", "I", "Ge", "I"], "cell": [[15.347949, 0.0, 0.0], [0.458801, 15.34109, 0.0], [0.0, 0.0, 22.292579]], "positions": [[15.56614, 7.630924, 7.758628], [4.053564, 7.616485, 7.73107], [5.237997, 9.500202, 7.136174], [2.876839, 5.707358, 8.253903], [2.13288, 8.767775, 7.122056], [5.964226, 6.466773, 8.36748], [4.191808, 11.453751, 7.805157], [8.020937, 11.441592, 7.823554], [9.226285, 13.302803, 7.148317], [6.84076, 9.557264, 8.484326], [6.110854, 12.519478, 7.06331], [9.93488, 10.319975, 8.5025], [0.003352, -0.045088, 7.828772], [3.839775, -0.050847, 7.664728], [5.010371, 1.808799, 6.923009], [3.170554, 13.432575, 8.444665], [1.887098, 1.014937, 6.999475], [6.225783, 14.185558, 8.318218], [3.961348, 3.778406, 7.567003], [7.785543, 3.782114, 7.707118], [8.962063, 5.67426, 7.085926], [6.597728, 1.889649, 8.288496], [5.890565, 4.904939, 6.970159], [9.681075, 2.663118, 8.450759], [7.896053, 7.611844, 7.786139], [11.729524, 7.636471, 7.782773], [12.899017, 9.529121, 7.134993], [10.556541, 5.753359, 8.439651], [9.804834, 8.744116, 7.129089], [13.652895, 6.515597, 8.410674], [11.854254, 11.456742, 7.890332], [15.687946, 11.452685, 7.903159], [1.493371, 13.320033, 7.198937], [14.495608, 9.557232, 8.493142], [13.771681, 12.585001, 7.260448], [2.280378, 10.336292, 8.504104], [8.152237, 15.276483, 7.710789], [11.977655, 15.286459, 7.903878], [12.663665, 1.819331, 7.175201], [10.782082, 13.403577, 8.551801], [9.629382, 1.041225, 7.12386], [13.911229, 14.19745, 8.59367], [11.609962, 3.783904, 7.815693], [15.454038, 3.812263, 7.648528], [1.239928, 5.706551, 6.948811], [14.337089, 1.951336, 8.42026], [13.493087, 4.905036, 7.081806], [2.046987, 2.698878, 8.225722], [13.18191, 9.726195, 15.143612], [14.97247, 11.470265, 13.430528], [12.619721, 12.129652, 11.653111], [12.107743, 5.665745, 15.204438], [13.835784, 7.361249, 13.433121], [11.49206, 8.062355, 11.654567], [10.929812, 1.537316, 15.191871], [12.687854, 3.289174, 13.492883], [10.334655, 3.983129, 11.787464], [10.216643, 12.797551, 15.170347], [11.976828, 14.528985, 13.416614], [9.574415, 15.282585, 11.693708], [9.11399, 8.770366, 15.191923], [10.855049, 10.442348, 13.40023], [8.439761, 11.214353, 11.725694], [8.014641, 4.679667, 15.246597], [9.71353, 6.380093, 13.479282], [7.377059, 7.062999, 11.766622], [6.810648, 0.580944, 15.25958], [8.553462, 2.268865, 13.497535], [6.166672, 3.010683, 11.807537], [6.086584, 11.838873, 15.207066], [7.870688, 13.539309, 13.482129], [5.447465, 14.26125, 11.813341], [5.011736, 7.77844, 15.273005], [6.721761, 9.44447, 13.487261], [4.378237, 10.118595, 11.736653], [3.837989, 3.672283, 15.289843], [5.599474, 5.347406, 13.557098], [3.270311, 6.028699, 11.831187], [3.095925, 14.865405, 15.238175], [4.425955, 1.258061, 13.562125], [2.073225, 1.89906, 11.805221], [1.943577, 10.806831, 15.221755], [3.727915, 12.49718, 13.487914], [1.343973, 13.169173, 11.711019], [0.828739, 6.701818, 15.216384], [2.633914, 8.412996, 13.521103], [15.679694, 9.039708, 11.758789], [15.051332, 2.576219, 15.234086], [1.458198, 4.304059, 13.528667], [14.498657, 4.925383, 11.728102], [14.297136, 13.810531, 15.171035], [0.299588, 0.207913, 13.485352], [13.259814, 0.888176, 11.749282]]}}, "notes_on_the_results": {"warnings": ["One barrier is too near zero for this method to settle the type of alignment.", "In this cell PdS₂ ripples by 0.4 Å from crest to trough, in r²SCAN+rVV10. The spacing is between the faces' mean heights, and the binding is against the sheets held in that shape. The cell compresses that sheet, which probably enlarges the ripple."]}, "run_times": ["relaxation in r²SCAN+rVV10, in our DFT code (93 atoms): 95 s on 16 vCPUs (AMD EPYC).", "single point in r²SCAN+rVV10, in our DFT code, 3 runs (45 to 93 atoms): 20 to 48 s each on 16 vCPUs (AMD EPYC)."]}